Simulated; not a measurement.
{"formula": "Mg9Si5", "space_group": "R32", "property": "elastic stiffness", "method": {"name": "r²SCAN, from the stresses under strains of about 1% with the atoms relaxed, at 0 K", "program": "dft", "known_error": "In our tests of r²SCAN on semiconductors and insulators without moments, the bulk modulus was typically 6% from the measured one (167 crystals), and the shear modulus 4%, mostly too high (57). The strained cells have tetrahedra with Blöchl's correction."}, "notes": ["The constants are the independent ones, in Voigt's notation, with x along a and y in the plane of a and b.", "The first three moduli are a polycrystal's, as Hill's means of Reuss's and Voigt's bounds, and they give the sound speeds and the Debye temperature. The hydrostatic bulk modulus is a single crystal's, in the limit of zero pressure. The minimum conductivity is Cahill's estimate of what vibrations alone would carry in the same solid fully disordered, at high temperature, and isn't the crystal's.", "An elastically stable crystal can still have unstable vibrations."], "caution": "The crystal's structure or ground state is in some doubt; see the notes after the results.", "structure": {"cell": {"a": 7.152, "c": 36.812}, "sites": [["Mg", "9d", 0.2566, 0, 0], ["Mg", "9e", 0.7477, 0, 0.5], ["Mg", "18f", 0.0153, 0.2694, 0.8892], ["Mg", "18f", 0.0155, 0.607, 0.0543], ["Si", "6c", 0, 0, 0.0557], ["Si", "6c", 0, 0, 0.1665], ["Si", "6c", 0, 0, 0.2335], ["Si", "6c", 0, 0, 0.3314], ["Si", "6c", 0, 0, 0.4423]], "relaxed_in": "r²SCAN", "starting_structure": "a calculated one from the Open Quantum Materials Database"}, "values": {"bulk_modulus_GPa": 61.2, "shear_modulus_GPa": 41.1, "young_modulus_GPa": 101, "poisson_ratio": 0.23, "elastically_stable": true, "elastic_constants_GPa": {"C11": 136, "C12": 32.9, "C13": 19.0, "C33": 137, "C44": 27.0, "C14": 2.5}, "density_g_per_cm3": 2.19, "hydrostatic_bulk_modulus_GPa": 61.2, "bulk_modulus_bounds_GPa": [61.2, 61.2], "shear_modulus_bounds_GPa": [38.5, 43.6], "universal_anisotropy_index": 0.67, "bulk_over_shear_modulus": 1.49, "young_moduli_along_x_y_z_GPa": [126, 126, 133], "linear_compressibilities_along_x_y_z_per_TPa": [5.27, 5.27, 5.83], "longitudinal_sound_speed_km_per_s": 7.27, "transverse_sound_speed_km_per_s": 4.32, "mean_sound_speed_km_per_s": 4.79, "debye_temperature_K": 530, "minimum_lattice_thermal_conductivity_W_per_m_K": 1.2}, "ground_state": {"method": "r²SCAN", "program": "dft", "energy_above_hull_meV_per_atom": 81, "magnetic_order": "none"}, "notes_on_the_results": {"notes": ["The remaining notes are on the crystal's structure and ground state.", "Another structure of this formula, one from the Materials Project in space group P6_3/m, lies 12 meV per atom below the crystal.", "In r²SCAN, a gap as narrow as this crystal's is often half the real one, or less."]}, "run_times": {"this_property": ["r²SCAN relaxation in a fixed cell for the elastic constants, 4 runs (28 atoms, 10×10×10 k-mesh, 4 steps): 96 s to 3.0 min each on 16 vCPUs, summing to 8.4 min."]}}